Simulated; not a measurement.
{"formula": "BiCrSe2", "space_group": "P2_1/m", "property": "band gap", "method": {"name": "HSE06, without phonons or spin–orbit coupling", "program": "dft", "known_error": "In our tests HSE06 left no gap in two magnets that are measured to have one of about 1 eV or more."}, "notes": ["The calculation keeps the crystal's symmetry, so it could miss a gap that needs orbitals or charges to order, or atoms to pair.", "The remaining notes are on the crystal's structure and ground state.", "Without a U, r²SCAN+rVV10 can turn an insulating sulfide or selenide with moments into a metal, as r²SCAN did GaV₄S₈ in our tests, though most such metals had no gap in HSE06 either.", "r²SCAN+rVV10 can give a metal moments that are too large, or that the real one lacks, and can choose the wrong order."], "caution": "The crystal's structure or ground state is in some doubt; see the notes after the results.", "structure": {"cell": {"a": 6.226, "b": 3.633, "c": 8.827, "beta": 103.57}, "sites": [["Bi", "2e", 0.2477, 0.25, 0.0028], ["Cr", "2e", 0.7536, 0.25, 0.4983], ["Se", "2e", 0.1396, 0.25, 0.6652], ["Se", "2e", 0.3616, 0.25, 0.3417]], "relaxed_in": "r²SCAN+rVV10", "starting_structure": "a calculated one from the Alexandria database"}, "values": {"band_gap_eV": 0.0}, "ground_state": {"method": "r²SCAN+rVV10", "program": "dft", "energy_above_hull_meV_per_atom": 17, "band_gap_eV": 0.0, "band_gap_with_spin_orbit_eV": 0.0, "magnetic_order": "antiferromagnetic", "kind_of_order_is_decided_in_this_method": false}, "notes_on_the_results": {"notes": ["The remaining notes are on the crystal's structure and ground state.", "The crystal's relaxation began in space group P3m1 with 4 atoms in the primitive cell, and didn't keep that symmetry.", "The magnetic order is undecided, since the lowest states are too close to rank with confidence.", "The pattern of the opposed spins is in doubt, since the order that was lowest in rougher runs seems to lack a change of structure by which the ground state gained.", "Spin–orbit coupling takes the ground state's density of states at the Fermi level from 0.15 to 0.19 per eV per atom."]}, "run_times": {"this_property": ["HSE06 single point with band energies, 2 runs (16 atoms, 48 k-points, bands at 9 k-points, spin-polarised): 1.8 to 2.1 min each on 32 vCPUs (AMD EPYC).", "PBEsol+U single point, 6 runs (16 atoms, 8 k-points, spin-polarised): 10 to 16 s each on 4 vCPUs (AMD EPYC), summing to 82 s.", "PBEsol+U search for the lowest filling of the orbitals (16 atoms, 8 k-points, spin-polarised, light settings): 14 s on 4 vCPUs (AMD EPYC).", "Together these used 2.2 vCPU-hours."]}}